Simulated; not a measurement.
{"formula": "CsMnF4·2H2O", "space_group": "C2/c", "property": "refractive index and optical absorption", "method": {"name": "r²SCAN+U by independent particles, moved to HSE06's gap, without excitons, local fields, phonons or spin–orbit coupling", "program": "dft", "known_error": "We have no test on magnets, and in our tests on 54 other crystals with direct gaps over 1.2 eV, it missed the refractive index measured below the gap by 3% on average."}, "notes": ["In a magnet one shift for all transitions is crude, and those within an ion's own shell, which colour many such crystals, are missing.", "The onsets share the error of HSE06's gap. In our tests on 44 magnetic insulators of 3d metals, HSE06 missed the measured gap, mostly an edge of absorption, by 0.7 eV on average, and was usually too wide.", "The remaining notes are on the crystal's structure and ground state.", "A measured crystal that otherwise matches it is reported with a distortion to a lower symmetry, which the calculated one lacks.", "In our tests on five chlorides and bromides, the gap in r²SCAN with a U was up to 1.5 eV too narrow. We have tested no fluoride, whose gap may be several eV too narrow.", "r²SCAN+U can choose the wrong magnetic order, or give one to a crystal that really has none."], "caution": "The crystal's structure or ground state is in some doubt; see the notes after the results.", "structure": {"cell": {"a": 11.971, "b": 6.576, "c": 9.31, "beta": 122.56}, "sites": [["Cs", "4e", 0, 0.2205, 0.25], ["Mn", "4c", 0.25, 0.25, 0], ["O", "8f", 0.1269, 0.3563, 0.7311], ["H", "8f", 0.0465, 0.2831, 0.6474], ["H", "8f", 0.1698, 0.405, 0.6728], ["F", "8f", 0.0968, 0.1675, 0.9885], ["F", "8f", 0.2326, 0.4899, 0.5644]], "relaxed_in": "r²SCAN+U (U = 1.7 eV on Mn)", "starting_structure": "a measured one from the Crystallography Open Database"}, "values": {"refractive_index_at_long_wavelengths": 1.48, "electronic_permittivity": 2.18, "refractive_index_at_589_nm": 1.49, "refractive_index_at_589_nm_by_polarisation": {"perpendicular to the ab plane": 1.45, "along b": 1.5, "along a": 1.52}, "birefringence_at_long_wavelengths": 0.065, "birefringence_at_589_nm": 0.069, "abbe_number": 62, "onset_of_direct_absorption_at_1_per_μm_eV": 4.17, "onset_above_band_gap_eV": 0.06, "onset_of_direct_absorption_at_10_per_μm_eV": 6.77, "direct_absorption_at_589_nm_per_μm": 0, "efficiency_of_an_ideal_solar_cell_0.5_μm_thick_by_direct_absorption_percent": 0.0}, "ground_state": {"method": "r²SCAN+U", "program": "dft", "energy_above_hull_meV_per_atom": 0, "magnetic_order": "ferromagnetic", "kind_of_order_is_decided_in_this_method": false}, "notes_on_the_results": {"notes": ["Every transition is moved up by 1.79 eV, which makes the least direct gap 4.11 eV, as in HSE06. That is also its band gap.", "The transition across r²SCAN+U's least direct gap, at Γ, is forbidden or nearly so: its Kane energy 2|p|²/m is under 0.01 eV. No transition at that point up to 3.0 eV higher has a mean Kane energy of 1 eV.", "The polarisations' onsets lie close together: their spread, from where one reaches 1 per μm to where all do, is 0.05 eV.", "Up to 11 eV, the mean ε₂, smoothed, has 6 peaks, of which the lowest in energy and the most prominent are 0.19 at 6.1 eV, 2.7 at 8.0 eV, 1.9 at 8.8 eV and 1.9 at 10.6 eV.", "The remaining notes are on the crystal's structure and ground state.", "The crystal's relaxation began in space group C2 with 24 atoms in the primitive cell, and ended within 0.03 Å of the higher symmetry of space group C2/c.", "The magnetic order is undecided, since the lowest states are too close to rank with confidence.", "The gap depends on the order: in r²SCAN+U and on the same k-points, another state, with opposed spins and no net moment, has a gap that is 0.08 eV wider."]}, "run_times": {"this_property": ["HSE06 single point with band energies (24 atoms, 30 k-points, bands at 4 k-points, spin-polarised): 45 s on 16 vCPUs (AMD EPYC).", "r²SCAN+U single point with independent-particle optics, 2 runs (24 atoms, 144 k-points, spin-polarised): 47 s (1 k-point for the optics, 44 empty bands) and 13 min (79 empty bands) on 16 vCPUs (AMD EPYC).", "Together these used 3.8 vCPU-hours."]}}